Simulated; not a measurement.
{"formula": "Y3Pt2Si3", "space_group": "Cmcm", "property": "optical response and colour of a metal", "method": {"name": "r²SCAN", "program": "dft", "known_error": "In our tests on 21 metals, its reflectance near 633 nm missed the measured one by 4 percentage points in the median, but by 19 to 28 in copper, TiN and AuAl₂, and in an earlier test by 38 in VN."}, "notes": ["The spectrum is that of independent particles, without local fields or spin–orbit coupling. The free electrons' damping isn't calculated, but taken as 0.1 eV. The transitions between bands are smeared by 0.1 eV, and their lifetimes, which would smooth peaks and dips, are left out.", "A reflectance is a flat surface's at normal incidence, and the colour is that of its mirror reflection in daylight. They and ε are means over polarisations. The film is free-standing and has that mean ε, and the sunlight is AM1.5G. The sphere is far smaller than the wavelength, and a value for a range is a mean over photon energy.", "The lowest plasmon is taken as the first energy at which ε₁ rises through zero with an ε₂ under 2, or under 5 if that zero is sharp. The strongest peak of energy loss can lie far higher. Over 8 eV ε₁ often grazes zero, so the plasmon can be many eV wide, and another zero could have counted. Its energy hasn't been tested against measurement."], "structure": {"cell": {"a": 4.267, "b": 10.336, "c": 14.21}, "sites": [["Y", "4c", 0, 0.1251, 0.25], ["Y", "8f", 0, 0.4046, 0.11], ["Pt", "8f", 0, 0.3093, 0.6019], ["Si", "4c", 0, 0.8281, 0.25], ["Si", "8f", 0, 0.1124, 0.0352]], "relaxed_in": "r²SCAN", "starting_structure": "a calculated one from the Alexandria database"}, "values": {"unscreened_plasma_energy_of_free_electrons_eV": 2.76, "least_unscreened_plasma_energy_over_polarisations_eV": 2.0, "polarisation_of_plasmon_and_onset": "along a", "lowest_plasmon_eV": 15.84, "interband_onset_eV": null, "reflectance_percent": {"450 nm": 44, "550 nm": 44, "633 nm": 50, "650 nm": 51}, "permittivity_at_633_nm": {"ε1": 2.4, "ε2": 18}, "interband_ε2": {"0.5 eV": 28, "0.75 eV": 35, "1 eV": 26, "1.25 eV": 20, "1.5 eV": 18, "2 eV": 17, "3 eV": 12, "5 eV": 9.3}, "colour_CIELAB": {"L*": 73, "a*": 4, "b*": 2, "C*": 5}, "sunlight_absorbed_by_an_opaque_piece_percent": 51, "daylight_through_a_10_nm_film_percent": 31, "width_of_hyperbolic_range_eV": 0.0, "absorption_of_a_small_sphere_in_water_um2_per_um3": {"400 to 700 nm": 15, "700 to 1350 nm": 5.8}, "mean_interband_ε2_from_800_to_2500_nm": 26}, "ground_state": {"method": "r²SCAN", "program": "dft", "energy_above_hull_meV_per_atom": 1, "magnetic_order": "none"}, "notes_on_the_results": {"notes": ["The free electrons' plasma energy is 2.76 eV (3.4 along a, 2.7 along b and 2.0 along c). The plasmon is given for light polarised along a, where the crystal conducts best. That polarisation's ε₁ first rises through zero at 0.77 eV, but with an ε₂ of 20 that is too damped to count as a plasmon. The lowest zero that is sharp, or has little loss, is the plasmon at 15.84 eV.", "Up to 8 eV, the mean ε₂ of the transitions between bands has a local peak of 35 at 0.8 eV. For light polarised along a, the ε₂ of the transitions between bands is already over 1 at 0.3 eV, the lowest energy that is looked at, so no onset is given. A clear window, in which it stays under 1 just above the plasmon, is looked for only where the plasmon lies under 5 eV.", "At 633 nm, by axis, ε is 4.0 + 17i along a, −1.2 + 20i along b and 4.4 + 18i along c. Depending on the polarisation, it reflects 48% along a, 54% along b and 48% along c, a contrast of 6 points.", "The absorption of a small sphere of it in water has no strong, clear peak between 0.5 and 5 eV, but rises to 51 μm² per μm³ by 5 eV. The sphere's plasmon needs ε₁ near −3.5 and a small ε₂.", "From 4.88 eV to 5.43 eV, ε₁ is negative for one polarisation and positive for another, and that is the widest of several such stretches. But to count as hyperbolic it has to be larger in size than ε₂ in both, and no such range is 0.05 eV wide. Within that stretch it comes nearest at 5.25 eV, where ε is −0.58 + 9.8i along a, 0.48 + 8.3i along b and 0.06 + 9.3i along c."]}, "run_times": {"this_property": ["r²SCAN single point with independent-particle optics (16 atoms, 240 k-points, 120-point k-mesh for the optics, 223 bands, k·p interpolation between the k-points): 54 s on 16 vCPUs (AMD EPYC)."]}}